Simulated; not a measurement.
{"formula": "YPt", "space_group": "Pnma", "property": "relaxed structure and ground state", "method": {"name": "PBE+D3", "program": "dft", "in_general": "The crystal is relaxed with density functional theory in a plane-wave PAW code, using PBE+D3, with spin. That is PBE, a GGA functional, with the D3(BJ) correction for dispersion forces. DFT starts from a learned potential's guess (PET-MAD or PET-OMat) where that lies near the starting structure, and from the starting structure too where the guess goes far. A few collinear magnetic orders are tried wherever a moment survives, and the relaxation keeps the starting symmetry unless such an order lowers it. All this is at 0 K, for perfectly ordered crystals, without zero-point energy, spin–orbit coupling or a Hubbard U."}, "structure": {"cell": {"a": 6.935, "b": 4.499, "c": 5.52}, "sites": [["Y", "4c", 0.1818, 0.25, 0.1422], ["Pt", "4c", 0.0431, 0.25, 0.6559]], "relaxed_in": "PBE+D3", "starting_structure": "a calculated one from the Materials Project", "before_relaxation": {"space_group": "Pnma", "cell": {"a": 7.046, "b": 4.514, "c": 5.552}, "sites": [["Y", "4c", 0.182, 0.25, 0.1396], ["Pt", "4c", 0.0428, 0.25, 0.6529]]}}, "values": {"volume_Å3_per_atom": 21.53, "density_g_per_cm3": 10.95, "formation_energy_eV_per_atom": -1.227, "band_gap_eV": 0.0, "magnetic_order": "none"}, "notes_on_the_results": {"notes": ["Relaxed YPt: space group Pnma, 8 atoms in the primitive cell, 21.53 Å³ per atom, 10.95 g/cm³", "Neighbours: Y has 7 Pt at 2.85 to 3.00 Å and 8 Y (2 at 3.67, 4 at 3.68 and 2 at 3.73 Å). Pt has 7 Y at 2.85 to 3.00 Å and 2 Pt at 2.89 Å.", "Formation energy: −1.227 eV per atom, from hcp Y (space group P6_3/mmc) and fcc Pt (space group Fm-3m).", "Magnetism: no moments. No lower state came from starting with parallel spins.", "Band gap (PBE+D3): none, so it is a metal. The density of states at the Fermi level, averaged over about 0.1 eV, is 0.57 per eV per atom."]}, "run_times": {"this_calculation": ["PBE+D3 single point, 5 runs (8 atoms): from 4 s (180 k-points, light settings) to 9 s (540 k-points) on 4 vCPUs (AMD EPYC), summing to 32 s.", "PBE+D3 relaxation (8 atoms, 224 k-points, 6 steps): 11 s on 4 vCPUs (AMD EPYC).", "PBE+D3 single point with band energies (8 atoms, 240 k-points, bands at 240 k-points): 14 s on 4 vCPUs (AMD EPYC).", "s-dftd3, D3 dispersion energies at several volumes (8 atoms): 1 s on 4 vCPUs (AMD EPYC).", "Together these used 3.9 vCPU-minutes."]}}